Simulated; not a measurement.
{"fragment": "CH4", "formula": "CH4", "face": "Ir(100)", "about": "Part of a network of reactions for the thermal atomic layer deposition of Ir on itself. The slab was cut from the crystal at rev-vdW-DF2's lattice (a = 3.859 Å), and is 7.7 Å thick, with its lowest 60% of atoms held. In rev-vdW-DF2 its surface energy is 22% above that of the lowest face that was tried, (111). In rev-vdW-DF2's tests of this slab with Cl, CO and an adatom, a finer k-mesh than the energies' moved an energy of adsorption by up to 0.009 eV (0.5%), a wider cell (where the site was the same) by 0.02 eV (0.9%), and more held layers by 0.06 eV (3.3%), where the percentages are of those energies' mean size. This face is as it was cut. A real clean Ir(100) takes on a denser, nearly hexagonal top layer, which many adsorbates undo, and which wasn't calculated.", "method": "Plane-wave PAW DFT. rev-vdW-DF2 made the structures and vibrations, from starts that learned potentials proposed, and r²SCAN+rVV10, optB88-vdW and RPBE are single points on those structures. optB88-vdW is close kin to rev-vdW-DF2, so their agreement shows little, and RPBE has no dispersion, so it binds large fragments too weakly. A star marks what is adsorbed. Each fragment is alone in its cell on a clean face, where a film that grows is crowded and rough. Energies are electronic, with no zero-point energy unless they say so. The slab is Ir80, with its lowest 48 atoms held, in a cell of 1.19 nm² by 25 Å, with a dipole correction. Its k-mesh is 2×2 shifted for structures and 3×3 shifted for energies, which are extrapolated from a Gaussian smearing of 0.2 eV. Each energy had a search for lower electronic states. rev-vdW-DF2's also tested for a magnet, and the other methods have spin only where it found one. Free molecules and solids were relaxed in rev-vdW-DF2 too, in cells and meshes of their own, and each method has one cutoff for them and the slab. Atoms count as bonded within 1.22 times the sum of their covalent radii plus 0.1 Å, and hollows of different stacking aren't told apart. Wavenumbers are with the slab held still, so by the reduced mass the stretch of a bond to one of its atoms is too low, by up to about half where that atom is much the lighter.", "search": "The learned potential PET-MAD relaxed 32 starts, which were made by docking it at random sites. It then tried 16 changes to the lowest. Another learned potential relaxed 96 more starts. DFT relaxed 5 of the proposed structures.", "known_errors": ["Against 9 binding energies of H, O and small molecules on Ru, Rh and Ir, derived from measurements, the mean absolute error was 0.33 eV (29% of the mean size) in rev-vdW-DF2, 0.49 (43%) in r²SCAN+rVV10, 0.33 (29%) in optB88-vdW and 0.29 (25%) in RPBE. In rev-vdW-DF2, all of them were too strong. RPBE's error is mostly that of NH₃ and two alkanes, which it binds too weakly or not at all. In rev-vdW-DF2, 7 differences between them of over 0.2 eV (0.61 on average) were 25% off, and 100% had the right sign. So rev-vdW-DF2 missed our pass mark (0.2 eV and 25%, with differences under 50% off and 85% right in sign). Trends between faces are barely tested. No measured case had a halogen, a precursor or a large ligand, or was on Mo or a compound.", "A random 75 early fragments were searched again, about three times as hard and from another seed. In rev-vdW-DF2 that found a state over 0.1 eV lower (3% of a mean formation energy) in 6 of them, by at most 0.8 eV. The larger ones among them had had about 50 to 65 starts on PET-MAD, where later ones have 112."], "adsorption_energy_eV": {"reaction": "CH4(g) → CH4*", "rev-vdW-DF2": -0.14, "r²SCAN+rVV10": -0.2, "optB88-vdW": -0.18, "RPBE": 0.11, "range": "0.31 eV, 197% of their mean size (0.06 eV without RPBE)", "signs": "differ, but only by RPBE's"}, "desorption": {"about": "Whole, by detailed balance with an ideal gas, assuming that every collision sticks with no barrier, on 15 sites a nm². It may react sooner. The adsorbate's atoms vibrate harmonically on a rigid slab, with imaginary modes and those under 50 cm⁻¹ raised to that, which understates the entropy of what is loosely bound.", "°C": [200, 300, 400], "rev-vdW-DF2_zero_point_change_on_adsorbing_eV": 0.01, "free_energy_of_adsorption_at_10_Pa_eV": {"rev-vdW-DF2": [0.65, 0.8, 0.95], "r²SCAN+rVV10": [0.59, 0.75, 0.9], "optB88-vdW": [0.61, 0.76, 0.91]}, "log10_rate_constant_per_s": {"rev-vdW-DF2": [11.2, 11.3, 11.3], "r²SCAN+rVV10": [10.6, 10.8, 10.9], "optB88-vdW": [10.8, 11.0, 11.1], "range": [0.6, 0.5, 0.4]}, "unbound_at_this_structure_or_too_weakly_bound_for_a_rate_in": ["RPBE"]}, "in_rev-vdW-DF2": {"bonded": "no bond to the slab", "bonds_to_the_slab_Å": "none, and the nearest contact is 2.62 Å", "own_bonds_Å": {"C1–H2": 1.1, "C1–H3": 1.1, "C1–H4": 1.1, "C1–H5": 1.1}, "bader_charge_e": -0.0, "bader_charges_e": {"C1": -0.01, "H2": 0.01, "H3": 0.01, "H4": 0.0, "H5": -0.01}, "work_function_eV": {"clean": 5.81, "with_it": 5.68}, "largest_move_of_a_slab_atom_Å": 0.01, "wavenumbers_cm-1": "33i 22 56 72 91 101 1261 1275 1278 1476 1487 2875 2985 3054 3057", "structure_Å": "C1 0.00 0.00 3.44; H2 1.09 -0.14 3.39; H3 -0.39 -0.36 4.40; H4 -0.24 1.06 3.32; H5 -0.47 -0.58 2.63"}, "run_times": ["a search for a fragment's poses with the learned potential PET-MAD (85 atoms): 204 s on 16 vCPUs (Intel Xeon).", "relaxations with a learned potential, and not DFT (85 atoms): 5 s on one shared H100.", "rev-vdW-DF2 relaxation of a slab, 6 runs (80 to 85 atoms): 58 to 797 s each on 16 vCPUs (AMD EPYC, Intel Xeon).", "rev-vdW-DF2 single point on a slab, with a search for lower electronic states, 3 runs (80 to 85 atoms): 29 to 1,094 s each on 16 vCPUs (AMD EPYC).", "r²SCAN+rVV10 single point on a slab, with a search for lower electronic states, 2 runs (80 to 85 atoms): 193 to 460 s each on 16 vCPUs (AMD EPYC).", "optB88-vdW single point on a slab, with a search for lower electronic states, 2 runs (80 to 85 atoms): 49 to 271 s each on 16 vCPUs (AMD EPYC, Intel Xeon).", "RPBE single point on a slab, with a search for lower electronic states, 2 runs (80 to 85 atoms): 56 to 142 s each on 16 vCPUs (AMD EPYC, Intel Xeon).", "rev-vdW-DF2 force constants of an adsorbate by finite differences in the DFT code (85 atoms): 865 s on 16 vCPUs (AMD EPYC)."]}